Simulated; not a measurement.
{"formula": "MoPd6Au", "space_group": "P4/mmm", "property": "Bader charges", "method": {"name": "r²SCAN, with Bader's analysis of the density", "program": "our DFT code", "known_error": "In our tests on over 100 crystals, our DFT code's and VASP's mean charges of an element differed by 0.01 e in the median, and by about 0.3 e at most, in perchlorates, where our DFT code's match a calculation with all the electrons."}, "notes": ["Sites are numbered by element in the order of the structure's list, and are given only where an element's atoms differ by 0.05 e or more.", "A Bader charge is not an oxidation state: in a salt it's usually smaller, and in an alloy it also counts how the atoms share the space.", "Our own script averages the atoms' charges, and gives any maximum of the density on a bond between two like atoms of a non-metal or metalloid to those atoms.", "Electrons between the atoms, as in an electride, count as an atom's unless the density has a maximum there.", "The values leave out spin–orbit coupling."], "caution": "The crystal's structure or ground state is in some doubt; see the notes after the results.", "structure": {"cell": {"a": 3.926, "c": 7.889}, "sites": [["Mo", "1a", 0, 0, 0], ["Pd", "1c", 0.5, 0.5, 0], ["Pd", "1d", 0.5, 0.5, 0.5], ["Pd", "4i", 0, 0.5, 0.2372], ["Au", "1b", 0, 0, 0.5]], "relaxed_in": "r²SCAN", "starting_structure": "a calculated one from the Alexandria database"}, "values": {"mean_charges_e": {"Mo": 1.12, "Pd": -0.15, "Au": -0.23}, "charges_of_unlike_sites_e": {"Pd1": -0.27, "Pd2": 0.01, "Pd3": -0.16}, "mean_basin_volumes_Å3": {"Mo": 13.2, "Pd": 15.1, "Au": 17.7}}, "ground_state": {"method": "r²SCAN", "program": "our DFT code", "energy_above_hull_meV_per_atom": 0, "magnetic_order": "antiferromagnetic", "kind_of_order_is_decided_in_this_method": false}, "notes_on_the_results": {"notes": ["The remaining notes are on the crystal's structure and ground state.", "The magnetic order is undecided, since the lowest states are too close to rank with confidence. DFT often gives a metal weak moments that the real one lacks, so this one's may not be real."]}, "run_times": {"this_property": ["Our DFT code, r²SCAN single point with Bader charges (16 atoms, 400 k-points, spin-polarised): 58 s on 16 vCPUs (AMD EPYC)."]}}